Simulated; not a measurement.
{"formula": "CmF3", "space_group": "P6_3/mmc", "property": "magnetocrystalline anisotropy and orbital moments", "method": {"name": "r²SCAN with spin–orbit coupling, in the projected form, self-consistently", "program": "dft", "known_error": "On insulators with first-row d³ or high-spin d⁵ ions in our tests, it missed the measured anisotropy by up to 0.35 meV per magnetic atom. On eight of those in the DFT code, second variation missed by up to 0.13 meV, which was half of that crystal's measured value, and gave the wrong sign for one with a tiny anisotropy. r²SCAN has no unique form for spins that can tilt. On 60 random magnets with small cells, in the DFT code but with older PAW data and coarser k-meshes, the spin–orbit part in its multicollinear form, which we trust less, differed from the projected form's by a median of 21%, and had the other sign for 6."}, "notes": ["These values belong to the calculated collinear order, which may well not be the real one, and another order would have others.", "The anisotropy is for 0 K, and includes the dipolar energy.", "The remaining notes are on the crystal's structure and ground state.", "Nearly all the compounds of Cm from which the hull is built are copies of like elements' compounds, so a missing competing phase is likelier than usual.", "The gap of a halide in r²SCAN is typically 25 to 35% too narrow, by our tests.", "With spin–orbit coupling a gap in r²SCAN is usually too narrow, so it needn't be nearer the real one than the gap without.", "r²SCAN can choose the wrong magnetic order, or give one to a crystal that really has none."], "caution": "The crystal's structure or ground state is in some doubt; see the notes after the results.", "structure": {"cell": {"a": 4.063, "c": 7.209}, "sites": [["Cm", "2c", "1/3", "2/3", 0.25], ["F", "2b", 0, 0, 0.25], ["F", "4f", "1/3", "2/3", 0.5795]], "relaxed_in": "r²SCAN", "starting_structure": "a guess, made by putting other elements into another crystal's structure, with its cell estimated from like compounds, by learned potentials and a fit to DFT's volumes"}, "values": {"anisotropy_constant_MJ_per_m3": -3.94, "anisotropy_energy_meV_per_magnetic_atom": -1.3, "easy_plane_at_right_angles_to": "c", "direction_is_clear_of_the_known_error": true}, "ground_state": {"method": "r²SCAN", "program": "dft", "energy_above_hull_meV_per_atom": 34, "magnetic_order": "ferromagnetic", "kind_of_order_is_decided_in_this_method": false}, "notes_on_the_results": {"notes": ["The anisotropy is from self-consistent runs with spin–orbit coupling, which is too strong in a 5f shell for second variation. In r²SCAN, without the coupling, the spin moments within atomic spheres are Cm 6.48 μB. Without spin–orbit coupling, and on a rough k-mesh, the gap is about 4.6 eV. With the coupling, the narrowest in the self-consistent runs is 3.68 eV.", "The spins lie in the plane at right angles to c. Along c they cost 1.27 meV per magnetic atom more, so K = −3.94 MJ/m³.", "The half-filled 5f shell's orbital moment isn't found here, so no magnetisation, anisotropy field or hardness is given. None of our tests had such a shell.", "The dipolar part is summed over the spin density of the run without spin–orbit coupling. It leaves out each atom's field on itself, taking an atom to be all the points that lie nearest to it.", "In its projected form, r²SCAN sees the spin density only along the direction that is being tested, so a tilt of the spins away from that direction has no exchange field.", "The finest k-mesh has 405 points, with a smearing of 0.05 eV. The directions are compared by their free energies at that smearing. The PAW data and the cutoff, of 627 eV, are the defaults of the DFT code.", "The remaining notes are on the crystal's structure and ground state.", "The crystal lies 34 meV per atom above another structure of this formula, one built by analogy with a form of SmF₃, in space group Pnma.", "The magnetic order is undecided, since the lowest states are too close to rank with confidence.", "The gap depends on the order: in r²SCAN and on the same k-points, another state, with opposed spins and no net moment, has a gap that is 0.16 eV wider."]}, "run_times": {"this_property": ["r²SCAN single point (8 atoms, 144 k-points, spin-polarised): 10 s on 8 vCPUs (Intel Xeon).", "NumPy and SciPy, dipolar sum over the spin density: 4 s on 8 vCPUs (Intel Xeon).", "r²SCAN single point with force-theorem magnetic anisotropy, continued from the converged state (8 atoms, 144 k-points, spin-polarised): 47 s on 8 vCPUs (Intel Xeon).", "r²SCAN+SOC single point, 4 runs (8 atoms, non-collinear): from 24 s (144 k-points) to 61 s (405 k-points) on 8 vCPUs (Intel Xeon), summing to 2.5 min.", "Together these used 28 vCPU-minutes."]}}